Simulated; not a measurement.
{"material": "AlN with Ge on 12.5% of the cation sites and compensating vacancies on 4.17% of the cation sites, stress-free", "series": ["AlN with 6 X on cation sites and 2 cation vacancies, in a cell of 48 formula units, stress-free: the element X changes", "AlN with 3n Ge on cation sites and n cation vacancies, in a cell of 48 formula units, stress-free: the number n changes", "Wurtzites with 6 Ge on cation sites and 2 cation vacancies, in a cell of 48 formula units, stress-free: the host changes"], "method": "Plane-wave PAW DFT in our DFT code, with static nuclei, in a neutral periodic cell of 48 formula units, Al40Ge6N48. Structures were searched with the learned potential PET-MAD, which also proposed the steps, and relaxed on r²SCAN+rVV10's forces at the k-point (¼, ¼, ¼). Values in r²SCAN, PBEsol and LDA are each relaxed again in that functional, on its own lattice, and HSE06's are single points on the r²SCAN+rVV10 structures. Energies, gaps and charges are taken on four k-points that include Γ, after a search for lower electronic states, which also tries spin in the main method, and in the others if the gap is narrow. A gap is between the last filled and the first empty level there, a defect's included. The smooth cutoff is centred at 570 eV, or 510 eV in HSE06. The cell's size and c/a are free, and it keeps its hexagonal or cubic shape. The cations are in one fixed quasi-random arrangement. Coordinations are Hoppe's effective ones, with their weighted bond lengths. PET-MAD tried each compensating vacancy or guest anion on each site in turn, separately in each stress-free phase. The layered structure is the wurtzite's own cell, relaxed with each column's mean buckling held at zero, so it needn't be a minimum. Rock salt and zinc blende have a quasi-random arrangement of their own. Two cells' levels are lined up by the mean electrostatic potential at their N atoms. There is no vibrational, surface or interface energy.", "known_errors": ["The checks against measurements give mean differences, for r²SCAN+rVV10 unless another method is named. Our marks were set beforehand. A value's is in brackets, and changes between compositions or stresses have to be within 50% of their size, with 80% going the right way.", "The lattice constant a, against AlScN and GaScN films: 0.8% off on 13 values (mark 1%); the changes are 31% off; 9 of 9 go the right way. This met our marks.", "The ratio c/a, against AlScN, AlBN, GaScN and ZnMgO films: 0.9% off on 20 values (mark 1.5%); the changes are 33% off; 12 of 12 go the right way. This met our marks.", "The HSE06 gap, against AlScN, AlBN, AlYN and ZnMgO films: 12% off on 13 values (mark 10%); the changes are 39% off; 7 of 8 go the right way. This missed our marks.", "The dopant's share past which rock salt is lower than wurtzite, against where it first appears in films: 33% off on 4 values (mark 25%). This missed our marks. It's 49% against 35 to 40% in AlScN, 37% against 58% in ZnMgO, and 19% against 30% in AlCrN.", "Other dopants weren't checked, nor the effects of vacancies or strain.", "VASP's r²SCAN+rVV10 differs by 1% on 7 energies (of 339 meV per formula unit on average).", "In undoped crystals, on 33 energies (of 350 meV per formula unit on average), the differences from the RPA are 3% for r²SCAN+rVV10, 5% for r²SCAN, 9% for PBEsol, 6% for LDA and 4% for HSE06.", "A doped cell's stress-free phases are searched twice, the second time harder. So a lower form may remain.", "Another quasi-random arrangement of the dopants changed 36 energies between phases by 5% on average, and 27 meV per formula unit at most."], "energy_over_the_wurtzite_phase_meV_per_formula_unit": {"layered hexagonal (held flat)": {"r²SCAN+rVV10": 226.4, "r²SCAN": 236.8, "PBEsol": 192.2, "LDA": 190.1, "HSE06": 225.2, "methods_agree_on_the_sign": "yes"}, "rock salt": {"r²SCAN+rVV10": 335.9, "r²SCAN": 378.8, "PBEsol": 246.5, "LDA": 233.6, "HSE06": 336.2, "methods_agree_on_the_sign": "yes"}, "zinc blende": {"r²SCAN+rVV10": 48.9, "r²SCAN": 49.4, "PBEsol": 46.3, "LDA": 46.8, "HSE06": 53.7, "methods_agree_on_the_sign": "yes"}}, "lowest_of_these": {"r²SCAN+rVV10": "wurtzite", "r²SCAN": "wurtzite", "PBEsol": "wurtzite", "LDA": "wurtzite", "HSE06": "wurtzite"}, "changes": {"from": "AlN, stress-free", "the layered hexagonal (held flat) phase's energy over the wurtzite phase's, in meV per formula unit": {"r²SCAN+rVV10": 9.0, "r²SCAN": 9.4, "PBEsol": 7.5, "LDA": 8.9, "HSE06": 9.3, "methods_agree_on_the_sign": "yes"}, "the rock salt phase's energy over the wurtzite phase's, in meV per formula unit": {"r²SCAN+rVV10": 35.0, "r²SCAN": 36.6, "PBEsol": 37.8, "LDA": 39.6, "HSE06": 45.8, "methods_agree_on_the_sign": "yes"}, "the zinc blende phase's energy over the wurtzite phase's, in meV per formula unit": {"r²SCAN+rVV10": 1.0, "r²SCAN": 1.1, "PBEsol": 1.8, "LDA": 1.7, "HSE06": 1.4, "methods_agree_on_the_sign": "too close to tell"}, "the wurtzite phase's gap, in eV": {"r²SCAN+rVV10": -2.1, "r²SCAN": -2.11, "PBEsol": -1.92, "LDA": -2.0, "HSE06": -1.99, "methods_agree_on_the_sign": "yes"}, "the wurtzite phase's last filled and first empty levels, in eV": {"HSE06": [1.64, -0.35]}}, "phases": {"wurtzite": {"search": "PET-MAD relaxed 171 starts, of which 171 kept this phase, and r²SCAN+rVV10 refined 18.", "r²SCAN+rVV10": {"a_A": 3.112, "c_A": 4.988, "c_over_a": 1.603, "mean_u": 0.382, "least_and_most_buckling_of_a_column_A": [0.4, 0.65], "volume_per_cation_site_A3": 20.91, "by_element": {"Al": {"coordination": 4.0, "bond_A": 1.886, "bader_charge_e": 2.5}, "Ge": {"coordination": 3.8, "bond_A": 1.858, "bader_charge_e": 2.08}, "N": {"coordination": 3.8, "bond_A": 1.883, "bader_charge_e": -2.35}}}, "r²SCAN": {"a_A": 3.116, "c_A": 4.996}, "PBEsol": {"a_A": 3.122, "c_A": 4.999}, "LDA": {"a_A": 3.097, "c_A": 4.959}, "gap_eV": {"r²SCAN+rVV10": 2.79, "r²SCAN": 2.79, "PBEsol": 2.19, "LDA": 2.42, "HSE06": 3.64}, "lowest_sites_found": [{"what": "cation vacancy", "bonded_sites": ["N", "N", "N", "N"], "nearest_dopant_A": 3.1, "nearest_vacancy_A": 5.4}, {"what": "cation vacancy", "bonded_sites": ["N", "N", "N", "N"], "nearest_dopant_A": 3.1, "nearest_vacancy_A": 5.4}]}, "layered hexagonal (held flat)": {"r²SCAN+rVV10": {"a_A": 3.287, "c_A": 4.185, "c_over_a": 1.273, "mean_u": 0.5, "least_and_most_buckling_of_a_column_A": [0.0, 0.0], "volume_per_cation_site_A3": 19.58, "by_element": {"Al": {"coordination": 4.6, "bond_A": 1.938, "bader_charge_e": 2.53}, "Ge": {"coordination": 4.4, "bond_A": 1.908, "bader_charge_e": 2.16}, "N": {"coordination": 4.4, "bond_A": 1.935, "bader_charge_e": -2.38}}}, "r²SCAN": {"a_A": 3.29, "c_A": 4.193}, "PBEsol": {"a_A": 3.3, "c_A": 4.191}, "LDA": {"a_A": 3.275, "c_A": 4.152}, "gap_eV": {"r²SCAN+rVV10": 3.0, "r²SCAN": 2.99, "PBEsol": 2.39, "LDA": 2.53, "HSE06": 3.82}, "last_filled_and_first_empty_levels'_shifts_from_the_wurtzite_phase_eV": {"HSE06": [-0.24, -0.06]}}, "rock salt": {"search": "PET-MAD relaxed 171 starts, of which 171 kept this phase, and r²SCAN+rVV10 refined 18.", "r²SCAN+rVV10": {"a_A": 4.05, "volume_per_cation_site_A3": 16.61, "by_element": {"Al": {"coordination": 5.9, "bond_A": 2.019, "bader_charge_e": 2.54}, "Ge": {"coordination": 5.9, "bond_A": 1.995, "bader_charge_e": 2.2}, "N": {"coordination": 5.7, "bond_A": 2.016, "bader_charge_e": -2.39}}}, "r²SCAN": {"a_A": 4.056}, "PBEsol": {"a_A": 4.062}, "LDA": {"a_A": 4.029}, "gap_eV": {"r²SCAN+rVV10": 3.21, "r²SCAN": 3.2, "PBEsol": 2.52, "LDA": 2.61, "HSE06": 3.99}, "last_filled_and_first_empty_levels'_shifts_from_the_wurtzite_phase_eV": {"HSE06": [-0.57, -0.22]}, "lowest_sites_found": [{"what": "cation vacancy", "bonded_sites": ["N", "N", "N", "N", "N", "N"], "nearest_dopant_A": 2.9, "nearest_vacancy_A": 5.0}, {"what": "cation vacancy", "bonded_sites": ["N", "N", "N", "N", "N", "N"], "nearest_dopant_A": 2.9, "nearest_vacancy_A": 5.0}]}, "zinc blende": {"search": "PET-MAD relaxed 171 starts, of which 171 kept this phase, and r²SCAN+rVV10 refined 11.", "r²SCAN+rVV10": {"a_A": 4.376, "volume_per_cation_site_A3": 20.95, "by_element": {"Al": {"coordination": 3.9, "bond_A": 1.886, "bader_charge_e": 2.49}, "Ge": {"coordination": 3.9, "bond_A": 1.864, "bader_charge_e": 2.06}, "N": {"coordination": 3.8, "bond_A": 1.884, "bader_charge_e": -2.33}}}, "r²SCAN": {"a_A": 4.382}, "PBEsol": {"a_A": 4.388}, "LDA": {"a_A": 4.353}, "gap_eV": {"r²SCAN+rVV10": 2.37, "r²SCAN": 2.41, "PBEsol": 1.79, "LDA": 1.81, "HSE06": 3.06}, "last_filled_and_first_empty_levels'_shifts_from_the_wurtzite_phase_eV": {"HSE06": [-0.09, -0.67]}, "lowest_sites_found": [{"what": "cation vacancy", "bonded_sites": ["N", "N", "N", "N"], "nearest_dopant_A": 3.1, "nearest_vacancy_A": 8.2}, {"what": "cation vacancy", "bonded_sites": ["N", "N", "N", "N"], "nearest_dopant_A": 3.1, "nearest_vacancy_A": 8.2}]}}, "r²SCAN+rVV10_structure_of_the_wurtzite_phase": {"cell_A": [[9.335, 0.0, 0.0], [0.0, 10.779, 0.0], [0.0, 0.0, 9.976]], "fractional_positions": {"Al": "0.0000 0.0004 0.0001; 0.1659 0.2498 0.0013; 0.0012 0.1647 0.2538; 0.1670 0.4164 0.2512; 0.0030 0.9984 0.5001; 0.1647 0.2504 0.4998; 0.9997 0.1656 0.7497; 0.1608 0.4152 0.7501; 0.9988 0.5001 0.9973; 0.1636 0.7508 0.9938; 0.0025 0.6684 0.2559; 0.1666 0.9149 0.2518; 0.9951 0.5056 0.4985; 0.9999 0.6665 0.7458; 0.1647 0.9149 0.7497; 0.3324 0.9999 0.0014; 0.5001 0.2473 0.0018; 0.3341 0.1663 0.2507; 0.4982 0.4169 0.2548; 0.5028 0.2509 0.4990; 0.3309 0.1678 0.7520; 0.3311 0.4985 0.0022; 0.5024 0.7506 0.9992; 0.3287 0.6667 0.2531; 0.4997 0.9173 0.2496; 0.4963 0.7476 0.4972; 0.5008 0.9177 0.7509; 0.6674 0.9993 0.0004; 0.8339 0.2500 0.9984; 0.6655 0.1661 0.2517; 0.6686 0.9988 0.4995; 0.8335 0.2492 0.5002; 0.6693 0.1653 0.7509; 0.8325 0.4161 0.7474; 0.6698 0.5019 0.9908; 0.8334 0.7504 0.9969; 0.8341 0.9173 0.2524; 0.8383 0.7494 0.4979; 0.6687 0.6656 0.7472; 0.8341 0.9160 0.7489", "Ge": "0.3274 0.9983 0.4985; 0.5062 0.4171 0.7499; 0.3380 0.5013 0.4915; 0.3303 0.6712 0.7491; 0.8363 0.4169 0.2585; 0.6682 0.6703 0.2592", "N": "0.9987 0.9999 0.1894; 0.1668 0.2497 0.1924; 0.0003 0.1658 0.4429; 0.1675 0.4184 0.4429; 0.0005 0.9997 0.6916; 0.1672 0.2503 0.6907; 0.0003 0.1671 0.9406; 0.1670 0.4164 0.9393; 0.9996 0.4986 0.1873; 0.1668 0.7499 0.1848; 0.9848 0.6598 0.4338; 0.1679 0.9314 0.4347; 0.9991 0.4991 0.6907; 0.1679 0.7492 0.7128; 0.9970 0.6651 0.9397; 0.1671 0.9197 0.9411; 0.3350 0.0002 0.1900; 0.5012 0.2504 0.1902; 0.3350 0.1657 0.4435; 0.4838 0.4058 0.4362; 0.3337 0.0012 0.6900; 0.4997 0.2512 0.6927; 0.3331 0.1667 0.9409; 0.4972 0.4147 0.9413; 0.3323 0.4999 0.1885; 0.5002 0.7492 0.1885; 0.3465 0.6578 0.4351; 0.4952 0.9195 0.4418; 0.3347 0.5001 0.6903; 0.4978 0.7499 0.6908; 0.3370 0.6641 0.9397; 0.4991 0.9170 0.9400; 0.6666 0.9998 0.1912; 0.8325 0.2509 0.1897; 0.6660 0.1650 0.4414; 0.8503 0.4051 0.4356; 0.6654 0.9997 0.6905; 0.8330 0.2486 0.6914; 0.6665 0.1661 0.9408; 0.8350 0.4145 0.9410; 0.6686 0.5019 0.1891; 0.8319 0.7504 0.1868; 0.6659 0.6922 0.4356; 0.8357 0.9203 0.4412; 0.6656 0.4995 0.7127; 0.8325 0.7507 0.6907; 0.6662 0.6695 0.9400; 0.8333 0.9176 0.9396"}}, "run_times": ["one phase's search with PET-MAD, and its r²SCAN+rVV10 relaxations in our DFT code, 6 runs (94 atoms): 325 to 1,421 s each on 8 vCPUs (AMD EPYC).", "one route's r²SCAN+rVV10 relaxations and elastic bands in our DFT code, with starts and steps from PET-MAD (94 atoms): 678 s on 8 vCPUs (AMD EPYC).", "r²SCAN+rVV10 single points in our DFT code, with a search for lower electronic states and Bader charges (94 atoms): 190 s on 16 vCPUs (AMD EPYC).", "the phases, bands and saddle relaxed again in r²SCAN, in our DFT code, with steps from PET-MAD (94 atoms): 456 s on 8 vCPUs (Intel Xeon).", "r²SCAN single points in our DFT code, with a search for lower electronic states (94 atoms): 106 s on 16 vCPUs (Intel Xeon).", "the phases, bands and saddle relaxed again in PBEsol, in our DFT code, with steps from PET-MAD (94 atoms): 399 s on 8 vCPUs (Intel Xeon).", "PBEsol single points in our DFT code, with a search for lower electronic states (94 atoms): 42 s on 16 vCPUs (Intel Xeon).", "the phases, bands and saddle relaxed again in LDA, in our DFT code, with steps from PET-MAD (94 atoms): 383 s on 8 vCPUs (Intel Xeon).", "LDA single points in our DFT code, with a search for lower electronic states (94 atoms): 75 s on 16 vCPUs (AMD EPYC).", "HSE06 single points in our DFT code, with a search for lower electronic states (94 atoms): 1,877 s on 16 vCPUs (Intel Xeon)."]}